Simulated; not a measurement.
{"formula": "SrLa3MgAlO8", "space_group": "Amm2", "property": "electric field gradients and quadrupole couplings", "method": {"name": "r²SCAN", "program": "dft", "known_error": "In our tests on 74 crystals, 83 quadrupole couplings of various elements lay typically 10% from the measured ones, and within 25% four times in five, though small ones can be far off."}, "notes": ["The gradients are for atoms at rest. Vzz is the tensor's principal value of largest size. A coupling is the size of eQVzz/h, for the isotope's tabulated quadrupole moment Q (Stone, IAEA, INDC(NDS)-0833, 2021). A site's number counts its element's sites in the structure's order.", "The remaining notes are on the crystal's structure and ground state.", "The gap in r²SCAN is typically 20 to 30% too narrow, by our tests."], "caution": "Some of these results are doubtful; see the notes after them.", "values": {"sites": {"Sr": {"Vzz_1e21_V_per_m2": -4.32, "asymmetry": 0.18, "isotope": "87Sr", "quadrupole_coupling_size_MHz": 31.8, "highest_NQR_line_MHz": 5.29}, "La1": {"Vzz_1e21_V_per_m2": -11.8, "asymmetry": 0.3, "isotope": "139La", "quadrupole_coupling_size_MHz": 59.0, "highest_NQR_line_MHz": 12.5}, "La2": {"Vzz_1e21_V_per_m2": -15.1, "asymmetry": 0.21, "isotope": "139La", "quadrupole_coupling_size_MHz": 75.4, "highest_NQR_line_MHz": 16.1}, "La3": {"Vzz_1e21_V_per_m2": -16.7, "asymmetry": 0.28, "isotope": "139La", "quadrupole_coupling_size_MHz": 83.2, "highest_NQR_line_MHz": 17.7}, "Mg": {"Vzz_1e21_V_per_m2": 2.32, "asymmetry": 0.03, "isotope": "25Mg", "quadrupole_coupling_size_MHz": 11.1, "highest_NQR_line_MHz": 3.34}, "Al": {"Vzz_1e21_V_per_m2": 3.46, "asymmetry": 0.02, "Vzz_axis": "along c (towards a neighbouring O)", "isotope": "27Al", "quadrupole_coupling_size_MHz": 12.2, "highest_NQR_line_MHz": 3.67}, "O1": {"Vzz_1e21_V_per_m2": -0.71, "asymmetry": 0.8, "isotope": "17O", "quadrupole_coupling_size_MHz": 0.437, "highest_NQR_line_MHz": 0.119}, "O2": {"Vzz_1e21_V_per_m2": -1.09, "asymmetry": 0.44, "isotope": "17O", "quadrupole_coupling_size_MHz": 0.674, "highest_NQR_line_MHz": 0.195}, "O3": {"Vzz_1e21_V_per_m2": -2.69, "asymmetry": 0.09, "isotope": "17O", "quadrupole_coupling_size_MHz": 1.67, "highest_NQR_line_MHz": 0.499}, "O4": {"Vzz_1e21_V_per_m2": -2.33, "asymmetry": 0.6, "isotope": "17O", "quadrupole_coupling_size_MHz": 1.45, "highest_NQR_line_MHz": 0.408}, "O5": {"Vzz_1e21_V_per_m2": -1.12, "asymmetry": 0.78, "isotope": "17O", "quadrupole_coupling_size_MHz": 0.695, "highest_NQR_line_MHz": 0.191}}}, "structure": {"cell": {"a": 5.396, "b": 5.415, "c": 12.601}, "sites": [["Sr", "2a", 0, 0, 0], ["La", "2a", 0, 0, 0.2799], ["La", "2b", 0.5, 0, 0.5041], ["La", "2b", 0.5, 0, 0.7825], ["Mg", "2b", 0.5, 0, 0.1374], ["Al", "2a", 0, 0, 0.6434], ["O", "2a", 0, 0, 0.4734], ["O", "2a", 0, 0, 0.8037], ["O", "2b", 0.5, 0, 0.3171], ["O", "2b", 0.5, 0, 0.968], ["O", "8f", 0.2435, 0.2397, 0.6443]], "relaxed_in": "r²SCAN", "starting_structure": "a calculated one from the Materials Project"}, "ground_state": {"method": "r²SCAN", "program": "dft", "energy_above_hull_meV_per_atom": 5, "magnetic_order": "none"}, "notes_on_the_results": {"notes": ["By Löwdin's projections, Al's p orbital along the axis of Vzz holds 0.45 electrons, and the two across it 0.47 each on average. These counts move charge from anions to cations, so they compare only between sites with like neighbours, and to about 0.03 electron. In our tests an imbalance of under 0.2 electron followed the gradient poorly.", "Where the asymmetry is near 1, Vzz's sign and axis say little."]}, "run_times": {"this_property": ["r²SCAN single point with electric field gradients (14 atoms, 200 k-points): 20 s on 4 vCPUs (AMD EPYC).", "r²SCAN single point (14 atoms, 200 k-points): 23 s on 4 vCPUs (AMD EPYC).", "Together these used 2.9 vCPU-minutes."]}}